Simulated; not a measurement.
{"formula": "NiSO4·H2O", "space_group": "C2/c", "property": "the elastic constants, and the bulk, shear and Young's moduli", "method": {"name": "small strains, starting from the crystal as relaxed in r²SCAN", "program": "our DFT code", "run_in": "r²SCAN", "as_run": ["Our DFT code strained the relaxed crystal, in r²SCAN."], "by_quantity": ["bulk modulus: r²SCAN, Hill's mean"], "in_general": "The cell is strained slightly along each independent direction, its atoms are relaxed, and the elastic constants are read from the stresses, in the ground state's own method and magnetic order. The moduli are Hill's means for a dense polycrystal at 0 K. They say how a perfect crystal gives at first, and nothing of when it yields or breaks. Our DFT code, VASP or ABINIT gives the forces and stresses, and our own scripts fit the constants to them. Outside our DFT code they also relax the atoms, and they correct VASP's stress for its cutoff."}, "notes": ["Our DFT code strained the relaxed crystal, in r²SCAN."], "structure": {"cell": {"a": 6.751, "b": 7.678, "c": 7.387, "beta": 116.89}, "sites": [["Ni", "4c", 0.25, 0.25, 0], ["H", "8f", 0.0872, 0.0458, 0.7035], ["S", "4e", 0, 0.4108, 0.25], ["O", "4e", 0, 0.8787, 0.25], ["O", "8f", 0.0162, 0.3019, 0.0937], ["O", "8f", 0.2015, 0.4763, 0.8428]], "relaxed_in": "r²SCAN", "starting_structure": "a measured one from the Crystallography Open Database"}, "values": {"bulk_modulus_in_GPa": 69, "shear_modulus_in_GPa": 34, "Young's_modulus_in_GPa": 88}, "notes_on_the_results": {"notes": ["Elastic constants in GPa (atoms relaxed under strains of about 1%, x along a and y in the plane of a and b): C₁₁ = 167, C₁₂ = 71.5, C₁₃ = 41.4, C₂₂ = 101, C₂₃ = 35.8, C₃₃ = 101, C₄₄ = 36.6, C₅₅ = 46.8, C₆₆ = 25.6, C₁₅ = −30.5, C₂₅ = −8.4, C₃₅ = −8.0, C₄₆ = 7.3.", "A polycrystal, by Hill's mean: bulk modulus 69.3 GPa, shear modulus 34.1 GPa, Young's modulus 87.8 GPa, Poisson's ratio 0.29."]}, "run_times": {"this_calculation": ["Our DFT code, r²SCAN relaxation in a fixed cell for the elastic constants, 9 runs (36 atoms, 60 k-points, spin-polarised): from 23 s (6 steps) to 3.6 min (7 steps) on 16 vCPUs, summing to 9.7 min."]}}